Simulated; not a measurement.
{"material": "amorphous Be₀.₆Si₀.₄O₁.₄ on GaN", "family": "amorphous insulators on GaN and silicon carbide", "design": {"channel": "GaN", "host": "Be", "guest": "Si", "share": 0.4, "nitrogen": 0}, "what": "one periodic stack of amorphous Be₀.₆Si₀.₄O₁.₄ and GaN(0001), with two interfaces", "formula": "Be34Ga120H18N120O89Si23", "method": "Quenched from the melt with the learned potential PET-MAD, and partly relaxed in r²SCAN with the channel's inner planes held. The barriers use this stack's line-up, HSE06 edges for the channel, and dielectric-dependent PBE0 edges for the vibrating glass. The channel is two mirrored halves, whose backs are capped with hydrogen and face each other across a gap.", "check_against_measurements": {"summary": "Barriers for holes were compared with 18 photoemission values from three groups, mostly of simple oxides on GaN. A change of insulator within one group's values was 0.63 eV off, against 1.03 eV for predicting no change, but among the metal oxides alone it was hardly better than predicting no change. Barriers for electrons failed the same check (1.6 eV off, no better than no change), and oxynitrides, the interface's own dipole and the other properties are unchecked.", "properties": {"barrier for holes": {"bar": "missed, with an error in a change of 0.63 eV, where 0.5 was allowed and predicting no change gives 1.03", "least_change_taken_as_resolved": "0.65 eV"}}, "failed": {"barrier for electrons": "an error in a change of 1.63 eV, against a bar of 0.50 and 1.60 for predicting no change"}}, "known_limit": "Against 12 measured cases on GaN and SiC, ten of this method's conduction edges were within about 0.8 eV, as often high as low. MgO's was about 3 eV too low, and that of an oxide of Al and Ti 1.5 eV too high. So a change in the barrier for electrons between insulators was no better than predicting none.", "caveats": ["By our own rule, a cell is partly crystallised if its cations' strongest Bragg peak is over half a perfect crystal's. Glassy ones have 0.15 to 0.4 of it, and some lie between.", "The hybrid's gaps of these glasses can miss those of real films by about 2 eV either way. Silica's is 9.9 eV against a measured 8.9 (Afanas'ev and Stesmans, 2000), and MgO's barriers on GaN are 2.3 eV for holes and 0.1 for electrons, against a measured 1.2 and 2.8 (Supardan and colleagues, 2019)."], "quench_ps": 14.4, "partly_crystallised": false, "strongest_bragg_peak_of_the_cations": 0.185, "barriers_ev": {"electrons": 4.259, "holes": 1.266}, "r2scan_gap_at_one_k_point_ev": 1.418, "largest_force_left_ev_angstrom": 0.15, "structure_from_learned_potential": {"lattice_angstrom": [[9.567, 5.524, 0.0], [-9.567, 5.524, 0.0], [0.0, 0.0, 45.983]], "sites_fractional": [["Ga", 0.9942, 0.5072, 0.6103], ["Ga", 0.1745, 0.838, 0.6104], ["Ga", 0.0056, 0.0054, 0.6091], ["Ga", 0.1663, 0.334, 0.6113], ["Ga", 0.3261, 0.6631, 0.6103], ["Ga", 0.3337, 0.1732, 0.6073], ["Ga", 0.5082, 0.5033, 0.6093], ["Ga", 0.6627, 0.8339, 0.6093], ["Ga", 0.5, 0.0026, 0.6101], ["Ga", 0.6659, 0.3379, 0.6091], ["Ga", 0.8366, 0.6795, 0.6061], ["Ga", 0.8255, 0.1587, 0.609], ["N", 0.1642, 0.6679, 0.5957], ["N", 0.3354, 0.0044, 0.5965], ["N", 0.1656, 0.1713, 0.595], ["N", 0.3367, 0.5015, 0.5978], ["N", 0.4935, 0.8322, 0.5961], ["N", 0.5017, 0.3379, 0.5947], ["N", 0.6667, 0.672, 0.5945], ["N", 0.8355, 0.9955, 0.595], ["N", 0.6639, 0.1702, 0.5959], ["N", 0.8319, 0.5069, 0.5956], ["N", 0.0119, 0.8419, 0.5955], ["N", 0.995, 0.3358, 0.5989], ["Ga", 0.1664, 0.667, 0.5534], ["Ga", 0.3337, 0.0001, 0.5536], ["Ga", 0.166, 0.1672, 0.5531], ["Ga", 0.3339, 0.5001, 0.5543], ["Ga", 0.499, 0.833, 0.5537], ["Ga", 0.5007, 0.3343, 0.5528], ["Ga", 0.6661, 0.6675, 0.5527], ["Ga", 0.8337, 0.9988, 0.5532], ["Ga", 0.6659, 0.167, 0.5535], ["Ga", 0.8333, 0.5004, 0.5532], ["Ga", 0.0028, 0.8354, 0.5531], ["Ga", 0.9994, 0.3337, 0.5546], ["N", 0.0, 0.5, 0.5398], ["N", 0.1667, 0.8333, 0.5398], ["N", 0.0, 0.0, 0.5398], ["N", 0.1667, 0.3333, 0.5398], ["N", 0.3333, 0.6667, 0.5398], ["N", 0.3333, 0.1667, 0.5398], ["N", 0.5, 0.5, 0.5398], ["N", 0.6667, 0.8333, 0.5398], ["N", 0.5, 0.0, 0.5398], ["N", 0.6667, 0.3333, 0.5398], ["N", 0.8333, 0.6667, 0.5398], ["N", 0.8333, 0.1667, 0.5398], ["Ga", 0.0, 0.5, 0.4972], ["Ga", 0.1667, 0.8333, 0.4972], ["Ga", 0.0, 0.0, 0.4972], ["Ga", 0.1667, 0.3333, 0.4972], ["Ga", 0.3333, 0.6667, 0.4972], ["Ga", 0.3333, 0.1667, 0.4972], ["Ga", 0.5, 0.5, 0.4972], ["Ga", 0.6667, 0.8333, 0.4972], ["Ga", 0.5, 0.0, 0.4972], ["Ga", 0.6667, 0.3333, 0.4972], ["Ga", 0.8333, 0.6667, 0.4972], ["Ga", 0.8333, 0.1667, 0.4972], ["N", 0.1667, 0.6667, 0.4833], ["N", 0.3333, 1.0, 0.4833], ["N", 0.1667, 0.1667, 0.4833], ["N", 0.3333, 0.5, 0.4833], ["N", 0.5, 0.8333, 0.4833], ["N", 0.5, 0.3333, 0.4833], ["N", 0.6667, 0.6667, 0.4833], ["N", 0.8333, 1.0, 0.4833], ["N", 0.6667, 0.1667, 0.4833], ["N", 0.8333, 0.5, 0.4833], ["N", 0.0, 0.8333, 0.4833], ["N", 1.0, 0.3333, 0.4833], ["Ga", 0.1667, 0.6667, 0.4407], ["Ga", 0.3333, 1.0, 0.4407], ["Ga", 0.1667, 0.1667, 0.4407], ["Ga", 0.3333, 0.5, 0.4407], ["Ga", 0.5, 0.8333, 0.4407], ["Ga", 0.5, 0.3333, 0.4407], ["Ga", 0.6667, 0.6667, 0.4407], ["Ga", 0.8333, 1.0, 0.4407], ["Ga", 0.6667, 0.1667, 0.4407], ["Ga", 0.8333, 0.5, 0.4407], ["Ga", 0.0, 0.8333, 0.4407], ["Ga", 1.0, 0.3333, 0.4407], ["N", 0.0, 0.5, 0.4268], ["N", 0.1667, 0.8333, 0.4268], ["N", 0.0, 0.0, 0.4268], ["N", 0.1667, 0.3333, 0.4268], ["N", 0.3333, 0.6667, 0.4268], ["N", 0.3333, 0.1667, 0.4268], ["N", 0.5, 0.5, 0.4268], ["N", 0.6667, 0.8333, 0.4268], ["N", 0.5, 0.0, 0.4268], ["N", 0.6667, 0.3333, 0.4268], ["N", 0.8333, 0.6667, 0.4268], ["N", 0.8333, 0.1667, 0.4268], ["Ga", 0.0, 0.5, 0.3843], ["Ga", 0.1667, 0.8333, 0.3843], ["Ga", 0.0, 0.0, 0.3843], ["Ga", 0.1667, 0.3333, 0.3843], ["Ga", 0.3333, 0.6667, 0.3843], ["Ga", 0.3333, 0.1667, 0.3843], ["Ga", 0.5, 0.5, 0.3843], ["Ga", 0.6667, 0.8333, 0.3843], ["Ga", 0.5, 0.0, 0.3843], ["Ga", 0.6667, 0.3333, 0.3843], ["Ga", 0.8333, 0.6667, 0.3843], ["Ga", 0.8333, 0.1667, 0.3843], ["N", 0.1667, 0.6667, 0.3703], ["N", 0.3333, 1.0, 0.3703], ["N", 0.1667, 0.1667, 0.3703], ["N", 0.3333, 0.5, 0.3703], ["N", 0.5, 0.8333, 0.3703], ["N", 0.5, 0.3333, 0.3703], ["N", 0.6667, 0.6667, 0.3703], ["N", 0.8333, 1.0, 0.3703], ["N", 0.6667, 0.1667, 0.3703], ["N", 0.8333, 0.5, 0.3703], ["N", 0.0, 0.8333, 0.3703], ["N", 1.0, 0.3333, 0.3703], ["H", 0.3333, 1.0, 0.3481], ["H", 0.1667, 0.1667, 0.3481], ["H", 0.3333, 0.5, 0.3481], ["H", 0.5, 0.8333, 0.3481], ["H", 0.6667, 0.6667, 0.3481], ["H", 0.6667, 0.1667, 0.3481], ["H", 0.8333, 0.5, 0.3481], ["H", 0.0, 0.8333, 0.3481], ["H", 1.0, 0.3333, 0.3481], ["Ga", 0.0027, 0.502, 0.0024], ["Ga", 0.1687, 0.8376, 0.003], ["Ga", 0.0023, 0.0074, 0.9994], ["Ga", 0.1794, 0.3356, 0.9993], ["Ga", 0.3285, 0.6691, 0.9969], ["Ga", 0.3431, 0.1685, 0.0009], ["Ga", 0.5045, 0.5015, 0.0023], ["Ga", 0.6748, 0.8317, 0.9974], ["Ga", 0.5081, 0.0074, 0.9984], ["Ga", 0.6704, 0.3316, 0.0001], ["Ga", 0.8323, 0.665, 0.0009], ["Ga", 0.8362, 0.1661, 0.0002], ["N", 0.168, 0.6687, 0.0156], ["N", 0.3392, 0.0022, 0.0143], ["N", 0.1754, 0.1693, 0.0138], ["N", 0.3358, 0.5061, 0.0129], ["N", 0.5035, 0.8337, 0.0098], ["N", 0.5062, 0.3339, 0.015], ["N", 0.6688, 0.6674, 0.0149], ["N", 0.8335, 0.9994, 0.0141], ["N", 0.6719, 0.1684, 0.0153], ["N", 0.8349, 0.5006, 0.015], ["N", 0.9978, 0.8372, 0.0131], ["N", 0.0095, 0.3347, 0.012], ["Ga", 0.1676, 0.6668, 0.0572], ["Ga", 0.3352, 0.001, 0.0567], ["Ga", 0.1679, 0.167, 0.0564], ["Ga", 0.3331, 0.5013, 0.056], ["Ga", 0.5007, 0.8334, 0.0546], ["Ga", 0.5013, 0.3331, 0.0569], ["Ga", 0.6672, 0.6675, 0.0568], ["Ga", 0.8327, 0.9993, 0.0561], ["Ga", 0.667, 0.1668, 0.0567], ["Ga", 0.8328, 0.4997, 0.0569], ["Ga", 0.9991, 0.834, 0.0563], ["Ga", 0.0012, 0.3329, 0.056], ["N", 0.0, 0.5, 0.0704], ["N", 0.1667, 0.8333, 0.0704], ["N", 0.0, 0.0, 0.0704], ["N", 0.1667, 0.3333, 0.0704], ["N", 0.3333, 0.6667, 0.0704], ["N", 0.3333, 0.1667, 0.0704], ["N", 0.5, 0.5, 0.0704], ["N", 0.6667, 0.8333, 0.0704], ["N", 0.5, 0.0, 0.0704], ["N", 0.6667, 0.3333, 0.0704], ["N", 0.8333, 0.6667, 0.0704], ["N", 0.8333, 0.1667, 0.0704], ["Ga", 0.0, 0.5, 0.113], ["Ga", 0.1667, 0.8333, 0.113], ["Ga", 0.0, 0.0, 0.113], ["Ga", 0.1667, 0.3333, 0.113], ["Ga", 0.3333, 0.6667, 0.113], ["Ga", 0.3333, 0.1667, 0.113], ["Ga", 0.5, 0.5, 0.113], ["Ga", 0.6667, 0.8333, 0.113], ["Ga", 0.5, 0.0, 0.113], ["Ga", 0.6667, 0.3333, 0.113], ["Ga", 0.8333, 0.6667, 0.113], ["Ga", 0.8333, 0.1667, 0.113], ["N", 0.1667, 0.6667, 0.1269], ["N", 0.3333, 1.0, 0.1269], ["N", 0.1667, 0.1667, 0.1269], ["N", 0.3333, 0.5, 0.1269], ["N", 0.5, 0.8333, 0.1269], ["N", 0.5, 0.3333, 0.1269], ["N", 0.6667, 0.6667, 0.1269], ["N", 0.8333, 1.0, 0.1269], ["N", 0.6667, 0.1667, 0.1269], ["N", 0.8333, 0.5, 0.1269], ["N", 0.0, 0.8333, 0.1269], ["N", 1.0, 0.3333, 0.1269], ["Ga", 0.1667, 0.6667, 0.1694], ["Ga", 0.3333, 1.0, 0.1694], ["Ga", 0.1667, 0.1667, 0.1694], ["Ga", 0.3333, 0.5, 0.1694], ["Ga", 0.5, 0.8333, 0.1694], ["Ga", 0.5, 0.3333, 0.1694], ["Ga", 0.6667, 0.6667, 0.1694], ["Ga", 0.8333, 1.0, 0.1694], ["Ga", 0.6667, 0.1667, 0.1694], ["Ga", 0.8333, 0.5, 0.1694], ["Ga", 0.0, 0.8333, 0.1694], ["Ga", 1.0, 0.3333, 0.1694], ["N", 0.0, 0.5, 0.1834], ["N", 0.1667, 0.8333, 0.1834], ["N", 0.0, 0.0, 0.1834], ["N", 0.1667, 0.3333, 0.1834], ["N", 0.3333, 0.6667, 0.1834], ["N", 0.3333, 0.1667, 0.1834], ["N", 0.5, 0.5, 0.1834], ["N", 0.6667, 0.8333, 0.1834], ["N", 0.5, 0.0, 0.1834], ["N", 0.6667, 0.3333, 0.1834], ["N", 0.8333, 0.6667, 0.1834], ["N", 0.8333, 0.1667, 0.1834], ["Ga", 0.0, 0.5, 0.2259], ["Ga", 0.1667, 0.8333, 0.2259], ["Ga", 0.0, 0.0, 0.2259], ["Ga", 0.1667, 0.3333, 0.2259], ["Ga", 0.3333, 0.6667, 0.2259], ["Ga", 0.3333, 0.1667, 0.2259], ["Ga", 0.5, 0.5, 0.2259], ["Ga", 0.6667, 0.8333, 0.2259], ["Ga", 0.5, 0.0, 0.2259], ["Ga", 0.6667, 0.3333, 0.2259], ["Ga", 0.8333, 0.6667, 0.2259], ["Ga", 0.8333, 0.1667, 0.2259], ["N", 0.1667, 0.6667, 0.2398], ["N", 0.3333, 1.0, 0.2398], ["N", 0.1667, 0.1667, 0.2398], ["N", 0.3333, 0.5, 0.2398], ["N", 0.5, 0.8333, 0.2398], ["N", 0.5, 0.3333, 0.2398], ["N", 0.6667, 0.6667, 0.2398], ["N", 0.8333, 1.0, 0.2398], ["N", 0.6667, 0.1667, 0.2398], ["N", 0.8333, 0.5, 0.2398], ["N", 0.0, 0.8333, 0.2398], ["N", 1.0, 0.3333, 0.2398], ["H", 0.3333, 1.0, 0.262], ["H", 0.1667, 0.1667, 0.262], ["H", 0.3333, 0.5, 0.262], ["H", 0.5, 0.8333, 0.262], ["H", 0.6667, 0.6667, 0.262], ["H", 0.6667, 0.1667, 0.262], ["H", 0.8333, 0.5, 0.262], ["H", 0.0, 0.8333, 0.262], ["H", 1.0, 0.3333, 0.262], ["O", 0.5608, 0.3635, 0.8169], ["O", 0.8124, 0.4792, 0.8369], ["Si", 0.7785, 0.2573, 0.8835], ["Si", 0.6896, 0.0262, 0.7564], ["O", 0.8223, 0.8847, 0.7896], ["Be", 0.2508, 0.4682, 0.6698], ["O", 0.7229, 0.8101, 0.9599], ["Be", 0.0818, 0.1797, 0.6696], ["O", 0.9962, 0.1541, 0.8207], ["O", 0.9394, 0.3825, 0.7197], ["Be", 0.858, 0.0386, 0.8053], ["O", 0.7665, 0.5612, 0.6878], ["Be", 0.8946, 0.0737, 0.8542], ["O", 0.8225, 0.885, 0.6887], ["O", 0.6426, 0.4925, 0.8684], ["O", 0.2135, 0.1933, 0.6941], ["O", 0.8001, 0.618, 0.9598], ["Be", 0.414, 0.0206, 0.7184], ["O", 0.2812, 0.7957, 0.875], ["O", 0.8961, 0.4125, 0.8932], ["O", 0.9464, 0.3557, 0.8135], ["O", 0.3484, 0.3876, 0.7331], ["O", 0.9911, 0.5411, 0.9625], ["O", 0.8399, 0.7552, 0.7421], ["Be", 0.6822, 0.1867, 0.9491], ["Si", 0.1012, 0.1816, 0.9385], ["Be", 0.8309, 0.492, 0.9551], ["Be", 0.3908, 0.3161, 0.8151], ["Be", 0.1146, 0.0523, 0.8912], ["Be", 0.9441, 0.475, 0.8303], ["O", 0.5932, 0.7939, 0.6492], ["Si", 0.7588, 0.7173, 0.9388], ["Si", 0.2086, 0.2341, 0.73], ["Si", 0.6245, 0.9536, 0.6621], ["O", 0.7934, 0.5612, 0.7846], ["Si", 0.7597, 0.8047, 0.8215], ["O", 0.597, 0.6947, 0.8222], ["Be", 0.0104, 0.8084, 0.8194], ["Be", 0.8159, 0.2516, 0.7965], ["Si", 0.3063, 0.9446, 0.8843], ["O", 0.2386, 0.598, 0.6488], ["O", 0.7304, 0.175, 0.915], ["O", 0.14, 0.3573, 0.8576], ["O", 0.6684, 0.138, 0.739], ["O", 0.176, 0.425, 0.7002], ["Si", 0.2454, 0.0189, 0.8285], ["Si", 0.009, 0.7702, 0.9034], ["O", 0.3652, 0.4466, 0.8225], ["O", 0.0762, 0.9641, 0.8284], ["O", 0.3684, 0.8748, 0.7046], ["Be", 0.1876, 0.7244, 0.849], ["Si", 0.3958, 0.3399, 0.9459], ["O", 0.0276, 0.0177, 0.6509], ["Be", 0.36, 0.9364, 0.6736], ["Si", 0.628, 0.4497, 0.6696], ["Be", 0.0354, 0.2474, 0.8815], ["O", 0.1964, 0.0949, 0.7451], ["O", 0.8099, 0.1673, 0.9618], ["O", 0.3831, 0.0236, 0.9126], ["O", 0.0073, 0.0708, 0.9625], ["Be", 0.8008, 0.9986, 0.7039], ["O", 0.9425, 0.6172, 0.7345], ["Be", 0.6097, 0.2251, 0.7534], ["Be", 0.8729, 0.6881, 0.7132], ["O", 0.4587, 0.3641, 0.9136], ["Be", 0.3023, 0.4428, 0.8552], ["O", 0.6751, 0.3664, 0.6481], ["O", 0.9118, 0.8124, 0.9221], ["O", 0.1856, 0.14, 0.917], ["O", 0.7122, 0.343, 0.9603], ["Si", 0.9286, 0.8698, 0.669], ["Be", 0.0031, 0.5368, 0.7192], ["Si", 0.903, 0.6772, 0.7633], ["O", 0.5914, 0.3683, 0.7552], ["O", 0.3471, 0.6518, 0.7346], ["O", 0.3759, 0.0752, 0.6894], ["O", 0.7517, 0.0627, 0.6423], ["O", 0.0301, 0.7846, 0.7834], ["O", 0.2637, 0.6518, 0.9585], ["Be", 0.9734, 0.5452, 0.8765], ["O", 0.7916, 0.9777, 0.7393], ["Be", 0.6553, 0.3707, 0.8481], ["Be", 0.464, 0.4059, 0.7582], ["O", 0.2698, 0.1838, 0.8309], ["Si", 0.0221, 0.304, 0.7119], ["Si", 0.139, 0.6826, 0.9505], ["O", 0.2327, 0.3206, 0.9559], ["Be", 0.3364, 0.5172, 0.7159], ["O", 0.5237, 0.546, 0.7745], ["O", 0.4348, 0.1054, 0.747], ["O", 0.5444, 0.8813, 0.7636], ["Si", 0.3589, 0.205, 0.6796], ["Be", 0.8166, 0.87, 0.756], ["Be", 0.0347, 0.3057, 0.8309], ["O", 0.5727, 0.5394, 0.6489], ["O", 0.849, 0.7328, 0.832], ["O", 0.2654, 0.7857, 0.7652], ["O", 0.4882, 0.9675, 0.6508], ["O", 0.7048, 0.2831, 0.7851], ["O", 0.7841, 0.945, 0.8376], ["O", 0.3502, 0.0395, 0.855], ["O", 0.5282, 0.0686, 0.9605], ["O", 0.3405, 0.1995, 0.6456], ["Be", 0.416, 0.0804, 0.9426], ["Be", 0.8, 0.5969, 0.8543], ["O", 0.0867, 0.6917, 0.9178], ["Si", 0.3874, 0.7458, 0.7653], ["O", 0.874, 0.1919, 0.8685], ["O", 0.3775, 0.1915, 0.9595], ["O", 0.1757, 0.819, 0.8246], ["O", 0.9873, 0.7828, 0.688], ["Be", 0.194, 0.8298, 0.789], ["O", 0.6461, 0.6354, 0.9136], ["O", 0.4062, 0.5644, 0.6838], ["O", 0.6561, 0.2439, 0.8632], ["O", 0.9558, 0.17, 0.6896], ["O", 0.0707, 0.24, 0.7389], ["O", 0.374, 0.6546, 0.7936], ["O", 0.4971, 0.4789, 0.9634], ["O", 0.9207, 0.6579, 0.8789], ["O", 0.1331, 0.9171, 0.8888], ["O", 0.2879, 0.0112, 0.7932], ["O", 0.9903, 0.5811, 0.65], ["Be", 0.1018, 0.1172, 0.8363], ["O", 0.1674, 0.3226, 0.6507], ["O", 0.2176, 0.8267, 0.652], ["O", 0.1385, 0.6423, 0.6991], ["Si", 0.5395, 0.5049, 0.8923], ["O", 0.4151, 0.5162, 0.8778], ["O", 0.0084, 0.2294, 0.9185], ["O", 0.3639, 0.2724, 0.7802], ["Be", 0.2833, 0.7308, 0.7172], ["Be", 0.8979, 0.6455, 0.6662], ["Si", 0.4663, 0.5828, 0.803], ["Si", 0.3235, 0.1226, 0.7671], ["Si", 0.1495, 0.6643, 0.6641], ["O", 0.7792, 0.0995, 0.7868], ["O", 0.8597, 0.7393, 0.6445], ["O", 0.1689, 0.8305, 0.9637], ["O", 0.035, 0.0965, 0.8706], ["Be", 0.531, 0.6447, 0.6651], ["O", 0.0696, 0.5742, 0.8494], ["Be", 0.8609, 0.1876, 0.9309], ["O", 0.4983, 0.3464, 0.69], ["O", 0.6548, 0.9762, 0.6951], ["Si", 0.6625, 0.4046, 0.7884]]}, "structure_after_r2scan": {"lattice_angstrom": [[9.567, 5.524, 0.0], [-9.567, 5.524, 0.0], [0.0, 0.0, 45.983]], "sites_fractional": [["Ga", 0.9938, 0.5065, 0.6109], ["Ga", 0.1753, 0.838, 0.6116], ["Ga", 0.0056, 0.0029, 0.6095], ["Ga", 0.171, 0.3369, 0.6113], ["Ga", 0.3268, 0.6639, 0.6108], ["Ga", 0.3331, 0.1709, 0.6083], ["Ga", 0.5076, 0.5035, 0.6093], ["Ga", 0.6627, 0.8334, 0.6093], ["Ga", 0.4988, 0.002, 0.6108], ["Ga", 0.665, 0.3363, 0.6094], ["Ga", 0.8367, 0.6785, 0.6068], ["Ga", 0.8258, 0.1575, 0.6103], ["N", 0.164, 0.6675, 0.5962], ["N", 0.335, 0.0026, 0.5963], ["N", 0.166, 0.1704, 0.5954], ["N", 0.3383, 0.5044, 0.5971], ["N", 0.494, 0.8327, 0.5962], ["N", 0.4999, 0.3365, 0.5952], ["N", 0.6675, 0.6716, 0.5946], ["N", 0.8363, 0.9956, 0.5953], ["N", 0.6644, 0.1693, 0.5963], ["N", 0.8315, 0.5059, 0.5958], ["N", 0.0119, 0.8401, 0.5958], ["N", 0.996, 0.3349, 0.5998], ["Ga", 0.1665, 0.6673, 0.5538], ["Ga", 0.3335, 0.9996, 0.5539], ["Ga", 0.1663, 0.167, 0.5535], ["Ga", 0.3343, 0.501, 0.5542], ["Ga", 0.4987, 0.8331, 0.5539], ["Ga", 0.5001, 0.3339, 0.5532], ["Ga", 0.6663, 0.6675, 0.5529], ["Ga", 0.8339, 0.999, 0.5534], ["Ga", 0.6657, 0.1667, 0.5539], ["Ga", 0.8332, 0.5004, 0.5535], ["Ga", 0.003, 0.8353, 0.5535], ["Ga", 0.9993, 0.3335, 0.555], ["N", 0.0, 0.5, 0.5398], ["N", 0.1667, 0.8333, 0.5398], ["N", 0.0, 0.0, 0.5398], ["N", 0.1667, 0.3333, 0.5398], ["N", 0.3333, 0.6667, 0.5398], ["N", 0.3333, 0.1667, 0.5398], ["N", 0.5, 0.5, 0.5398], ["N", 0.6667, 0.8333, 0.5398], ["N", 0.5, 0.0, 0.5398], ["N", 0.6667, 0.3333, 0.5398], ["N", 0.8333, 0.6667, 0.5398], ["N", 0.8333, 0.1667, 0.5398], ["Ga", 0.0, 0.5, 0.4972], ["Ga", 0.1667, 0.8333, 0.4972], ["Ga", 0.0, 0.0, 0.4972], ["Ga", 0.1667, 0.3333, 0.4972], ["Ga", 0.3333, 0.6667, 0.4972], ["Ga", 0.3333, 0.1667, 0.4972], ["Ga", 0.5, 0.5, 0.4972], ["Ga", 0.6667, 0.8333, 0.4972], ["Ga", 0.5, 0.0, 0.4972], ["Ga", 0.6667, 0.3333, 0.4972], ["Ga", 0.8333, 0.6667, 0.4972], ["Ga", 0.8333, 0.1667, 0.4972], ["N", 0.1667, 0.6667, 0.4833], ["N", 0.3333, 1.0, 0.4833], ["N", 0.1667, 0.1667, 0.4833], ["N", 0.3333, 0.5, 0.4833], ["N", 0.5, 0.8333, 0.4833], ["N", 0.5, 0.3333, 0.4833], ["N", 0.6667, 0.6667, 0.4833], ["N", 0.8333, 1.0, 0.4833], ["N", 0.6667, 0.1667, 0.4833], ["N", 0.8333, 0.5, 0.4833], ["N", 0.0, 0.8333, 0.4833], ["N", 1.0, 0.3333, 0.4833], ["Ga", 0.1667, 0.6667, 0.4407], ["Ga", 0.3333, 1.0, 0.4407], ["Ga", 0.1667, 0.1667, 0.4407], ["Ga", 0.3333, 0.5, 0.4407], ["Ga", 0.5, 0.8333, 0.4407], ["Ga", 0.5, 0.3333, 0.4407], ["Ga", 0.6667, 0.6667, 0.4407], ["Ga", 0.8333, 1.0, 0.4407], ["Ga", 0.6667, 0.1667, 0.4407], ["Ga", 0.8333, 0.5, 0.4407], ["Ga", 0.0, 0.8333, 0.4407], ["Ga", 1.0, 0.3333, 0.4407], ["N", 0.0, 0.5, 0.4268], ["N", 0.1667, 0.8333, 0.4268], ["N", 0.0, 0.0, 0.4268], ["N", 0.1667, 0.3333, 0.4268], ["N", 0.3333, 0.6667, 0.4268], ["N", 0.3333, 0.1667, 0.4268], ["N", 0.5, 0.5, 0.4268], ["N", 0.6667, 0.8333, 0.4268], ["N", 0.5, 0.0, 0.4268], ["N", 0.6667, 0.3333, 0.4268], ["N", 0.8333, 0.6667, 0.4268], ["N", 0.8333, 0.1667, 0.4268], ["Ga", 0.0, 0.5, 0.3843], ["Ga", 0.1667, 0.8333, 0.3843], ["Ga", 0.0, 0.0, 0.3843], ["Ga", 0.1667, 0.3333, 0.3843], ["Ga", 0.3333, 0.6667, 0.3843], ["Ga", 0.3333, 0.1667, 0.3843], ["Ga", 0.5, 0.5, 0.3843], ["Ga", 0.6667, 0.8333, 0.3843], ["Ga", 0.5, 0.0, 0.3843], ["Ga", 0.6667, 0.3333, 0.3843], ["Ga", 0.8333, 0.6667, 0.3843], ["Ga", 0.8333, 0.1667, 0.3843], ["N", 0.1667, 0.6667, 0.3703], ["N", 0.3333, 1.0, 0.3703], ["N", 0.1667, 0.1667, 0.3703], ["N", 0.3333, 0.5, 0.3703], ["N", 0.5, 0.8333, 0.3703], ["N", 0.5, 0.3333, 0.3703], ["N", 0.6667, 0.6667, 0.3703], ["N", 0.8333, 1.0, 0.3703], ["N", 0.6667, 0.1667, 0.3703], ["N", 0.8333, 0.5, 0.3703], ["N", 0.0, 0.8333, 0.3703], ["N", 1.0, 0.3333, 0.3703], ["H", 0.3333, 1.0, 0.3481], ["H", 0.1667, 0.1667, 0.3481], ["H", 0.3333, 0.5, 0.3481], ["H", 0.5, 0.8333, 0.3481], ["H", 0.6667, 0.6667, 0.3481], ["H", 0.6667, 0.1667, 0.3481], ["H", 0.8333, 0.5, 0.3481], ["H", 0.0, 0.8333, 0.3481], ["H", 1.0, 0.3333, 0.3481], ["Ga", 0.999, 0.498, 0.0029], ["Ga", 0.165, 0.8326, 0.0027], ["Ga", 0.9991, 0.0028, 0.9997], ["Ga", 0.1751, 0.3311, 0.999], ["Ga", 0.3242, 0.664, 0.9968], ["Ga", 0.3388, 0.1634, 0.001], ["Ga", 0.5004, 0.4962, 0.0021], ["Ga", 0.671, 0.8274, 0.9972], ["Ga", 0.5036, 0.0027, 0.9989], ["Ga", 0.667, 0.3273, 0.0005], ["Ga", 0.8281, 0.6602, 0.0006], ["Ga", 0.8318, 0.1611, 0.0008], ["N", 0.1651, 0.6649, 0.0158], ["N", 0.3347, 0.9974, 0.0146], ["N", 0.1719, 0.1659, 0.014], ["N", 0.3321, 0.5017, 0.0129], ["N", 0.5, 0.8293, 0.01], ["N", 0.5025, 0.3292, 0.0151], ["N", 0.6651, 0.6627, 0.0147], ["N", 0.8303, 0.9944, 0.0142], ["N", 0.6681, 0.1643, 0.0156], ["N", 0.8315, 0.4971, 0.0153], ["N", 0.9945, 0.8324, 0.0131], ["N", 0.0057, 0.3306, 0.0123], ["Ga", 0.1673, 0.6666, 0.0572], ["Ga", 0.3345, 0.0003, 0.0567], ["Ga", 0.1675, 0.1667, 0.0564], ["Ga", 0.3325, 0.5008, 0.0558], ["Ga", 0.5002, 0.8327, 0.0545], ["Ga", 0.5009, 0.3326, 0.0568], ["Ga", 0.6667, 0.6669, 0.0566], ["Ga", 0.8321, 0.9986, 0.0561], ["Ga", 0.6665, 0.1665, 0.0568], ["Ga", 0.8323, 0.4996, 0.057], ["Ga", 0.9985, 0.8333, 0.0561], ["Ga", 0.001, 0.3324, 0.056], ["N", 0.0, 0.5, 0.0704], ["N", 0.1667, 0.8333, 0.0704], ["N", 0.0, 0.0, 0.0704], ["N", 0.1667, 0.3333, 0.0704], ["N", 0.3333, 0.6667, 0.0704], ["N", 0.3333, 0.1667, 0.0704], ["N", 0.5, 0.5, 0.0704], ["N", 0.6667, 0.8333, 0.0704], ["N", 0.5, 0.0, 0.0704], ["N", 0.6667, 0.3333, 0.0704], ["N", 0.8333, 0.6667, 0.0704], ["N", 0.8333, 0.1667, 0.0704], ["Ga", 0.0, 0.5, 0.113], ["Ga", 0.1667, 0.8333, 0.113], ["Ga", 0.0, 0.0, 0.113], ["Ga", 0.1667, 0.3333, 0.113], ["Ga", 0.3333, 0.6667, 0.113], ["Ga", 0.3333, 0.1667, 0.113], ["Ga", 0.5, 0.5, 0.113], ["Ga", 0.6667, 0.8333, 0.113], ["Ga", 0.5, 0.0, 0.113], ["Ga", 0.6667, 0.3333, 0.113], ["Ga", 0.8333, 0.6667, 0.113], ["Ga", 0.8333, 0.1667, 0.113], ["N", 0.1667, 0.6667, 0.1269], ["N", 0.3333, 1.0, 0.1269], ["N", 0.1667, 0.1667, 0.1269], ["N", 0.3333, 0.5, 0.1269], ["N", 0.5, 0.8333, 0.1269], ["N", 0.5, 0.3333, 0.1269], ["N", 0.6667, 0.6667, 0.1269], ["N", 0.8333, 1.0, 0.1269], ["N", 0.6667, 0.1667, 0.1269], ["N", 0.8333, 0.5, 0.1269], ["N", 0.0, 0.8333, 0.1269], ["N", 1.0, 0.3333, 0.1269], ["Ga", 0.1667, 0.6667, 0.1694], ["Ga", 0.3333, 1.0, 0.1694], ["Ga", 0.1667, 0.1667, 0.1694], ["Ga", 0.3333, 0.5, 0.1694], ["Ga", 0.5, 0.8333, 0.1694], ["Ga", 0.5, 0.3333, 0.1694], ["Ga", 0.6667, 0.6667, 0.1694], ["Ga", 0.8333, 1.0, 0.1694], ["Ga", 0.6667, 0.1667, 0.1694], ["Ga", 0.8333, 0.5, 0.1694], ["Ga", 0.0, 0.8333, 0.1694], ["Ga", 1.0, 0.3333, 0.1694], ["N", 0.0, 0.5, 0.1834], ["N", 0.1667, 0.8333, 0.1834], ["N", 0.0, 0.0, 0.1834], ["N", 0.1667, 0.3333, 0.1834], ["N", 0.3333, 0.6667, 0.1834], ["N", 0.3333, 0.1667, 0.1834], ["N", 0.5, 0.5, 0.1834], ["N", 0.6667, 0.8333, 0.1834], ["N", 0.5, 0.0, 0.1834], ["N", 0.6667, 0.3333, 0.1834], ["N", 0.8333, 0.6667, 0.1834], ["N", 0.8333, 0.1667, 0.1834], ["Ga", 0.0, 0.5, 0.2259], ["Ga", 0.1667, 0.8333, 0.2259], ["Ga", 0.0, 0.0, 0.2259], ["Ga", 0.1667, 0.3333, 0.2259], ["Ga", 0.3333, 0.6667, 0.2259], ["Ga", 0.3333, 0.1667, 0.2259], ["Ga", 0.5, 0.5, 0.2259], ["Ga", 0.6667, 0.8333, 0.2259], ["Ga", 0.5, 0.0, 0.2259], ["Ga", 0.6667, 0.3333, 0.2259], ["Ga", 0.8333, 0.6667, 0.2259], ["Ga", 0.8333, 0.1667, 0.2259], ["N", 0.1667, 0.6667, 0.2398], ["N", 0.3333, 1.0, 0.2398], ["N", 0.1667, 0.1667, 0.2398], ["N", 0.3333, 0.5, 0.2398], ["N", 0.5, 0.8333, 0.2398], ["N", 0.5, 0.3333, 0.2398], ["N", 0.6667, 0.6667, 0.2398], ["N", 0.8333, 1.0, 0.2398], ["N", 0.6667, 0.1667, 0.2398], ["N", 0.8333, 0.5, 0.2398], ["N", 0.0, 0.8333, 0.2398], ["N", 1.0, 0.3333, 0.2398], ["H", 0.3333, 1.0, 0.262], ["H", 0.1667, 0.1667, 0.262], ["H", 0.3333, 0.5, 0.262], ["H", 0.5, 0.8333, 0.262], ["H", 0.6667, 0.6667, 0.262], ["H", 0.6667, 0.1667, 0.262], ["H", 0.8333, 0.5, 0.262], ["H", 0.0, 0.8333, 0.262], ["H", 1.0, 0.3333, 0.262], ["O", 0.5376, 0.3351, 0.8179], ["O", 0.7919, 0.4553, 0.8378], ["Si", 0.7554, 0.2358, 0.8849], ["Si", 0.6508, 0.9895, 0.7593], ["O", 0.7941, 0.8574, 0.7913], ["Be", 0.264, 0.472, 0.6701], ["O", 0.7078, 0.7958, 0.9596], ["Be", 0.1014, 0.1883, 0.667], ["O", 0.9801, 0.1313, 0.8186], ["O", 0.9299, 0.3723, 0.7154], ["Be", 0.8367, 0.0163, 0.8063], ["O", 0.7605, 0.5543, 0.6881], ["Be", 0.8567, 0.0377, 0.8594], ["O", 0.822, 0.8808, 0.6897], ["O", 0.6218, 0.4727, 0.8686], ["O", 0.2111, 0.1779, 0.6933], ["O", 0.789, 0.6069, 0.9599], ["Be", 0.4391, 0.0137, 0.7226], ["O", 0.2602, 0.7709, 0.8761], ["O", 0.8727, 0.3917, 0.8946], ["O", 0.9232, 0.3296, 0.8141], ["O", 0.3261, 0.3666, 0.7343], ["O", 0.9829, 0.533, 0.9634], ["O", 0.8166, 0.7292, 0.7431], ["Be", 0.6714, 0.1749, 0.95], ["Si", 0.0894, 0.168, 0.938], ["Be", 0.8231, 0.4823, 0.9549], ["Be", 0.3638, 0.2865, 0.8169], ["Be", 0.0955, 0.0329, 0.8911], ["Be", 0.9236, 0.4497, 0.8311], ["O", 0.5899, 0.786, 0.6487], ["Si", 0.743, 0.7021, 0.9384], ["Si", 0.1882, 0.214, 0.7284], ["Si", 0.6165, 0.9431, 0.6616], ["O", 0.7699, 0.5332, 0.7847], ["Si", 0.7299, 0.7791, 0.823], ["O", 0.5664, 0.6725, 0.824], ["Be", 0.9799, 0.7819, 0.8205], ["Be", 0.7938, 0.2278, 0.7967], ["Si", 0.2889, 0.922, 0.8846], ["O", 0.2428, 0.6001, 0.6495], ["O", 0.7117, 0.1553, 0.9166], ["O", 0.1152, 0.3296, 0.8579], ["O", 0.6107, 0.0862, 0.7395], ["O", 0.1789, 0.4271, 0.6992], ["Si", 0.2171, 0.9898, 0.83], ["Si", 0.9908, 0.7518, 0.903], ["O", 0.3432, 0.4186, 0.8249], ["O", 0.0473, 0.9351, 0.8311], ["O", 0.3653, 0.8636, 0.7065], ["Be", 0.1661, 0.6991, 0.8499], ["Si", 0.3832, 0.3253, 0.946], ["O", 0.0282, 0.0102, 0.6508], ["Be", 0.3621, 0.9343, 0.6766], ["Si", 0.623, 0.4436, 0.6696], ["Be", 0.0113, 0.2239, 0.8816], ["O", 0.1686, 0.0763, 0.7454], ["O", 0.7974, 0.151, 0.9627], ["O", 0.3655, 0.9997, 0.9133], ["O", 0.0003, 0.057, 0.9624], ["Be", 0.7477, 0.9346, 0.7082], ["O", 0.9298, 0.6003, 0.735], ["Be", 0.573, 0.1946, 0.756], ["Be", 0.8631, 0.675, 0.7138], ["O", 0.4476, 0.346, 0.9141], ["Be", 0.2777, 0.4154, 0.8567], ["O", 0.6713, 0.3606, 0.6484], ["O", 0.8945, 0.7968, 0.9213], ["O", 0.1724, 0.1273, 0.9159], ["O", 0.7065, 0.3334, 0.961], ["Si", 0.9281, 0.8663, 0.6698], ["Be", 0.9949, 0.5266, 0.7184], ["Si", 0.8805, 0.6506, 0.7639], ["O", 0.562, 0.3423, 0.7568], ["O", 0.3294, 0.6339, 0.7367], ["O", 0.3946, 0.076, 0.693], ["O", 0.7429, 0.0543, 0.6424], ["O", 0.0012, 0.7583, 0.7851], ["O", 0.2536, 0.6403, 0.959], ["Be", 0.9509, 0.5216, 0.8769], ["O", 0.7432, 0.9306, 0.7417], ["Be", 0.6338, 0.3471, 0.8488], ["Be", 0.436, 0.3811, 0.7603], ["O", 0.2426, 0.1552, 0.8333], ["Si", 0.0181, 0.3016, 0.7056], ["Si", 0.1299, 0.672, 0.9503], ["O", 0.2209, 0.3076, 0.9555], ["Be", 0.3285, 0.5064, 0.7172], ["O", 0.4973, 0.5226, 0.7765], ["O", 0.4056, 0.0822, 0.7503], ["O", 0.5108, 0.8507, 0.77], ["Si", 0.3606, 0.1906, 0.6806], ["Be", 0.7838, 0.8343, 0.7584], ["Be", 0.0161, 0.2791, 0.8297], ["O", 0.5691, 0.5342, 0.6489], ["O", 0.8185, 0.7059, 0.8329], ["O", 0.2341, 0.7558, 0.768], ["O", 0.4811, 0.9588, 0.6512], ["O", 0.6809, 0.2562, 0.7849], ["O", 0.7593, 0.9219, 0.839], ["O", 0.3311, 0.0139, 0.8551], ["O", 0.5173, 0.0593, 0.9612], ["O", 0.3374, 0.1614, 0.6468], ["Be", 0.4027, 0.0643, 0.9426], ["Be", 0.7776, 0.5731, 0.8547], ["O", 0.0679, 0.6752, 0.9185], ["Si", 0.3536, 0.7142, 0.7686], ["O", 0.8465, 0.165, 0.8704], ["O", 0.3638, 0.177, 0.9597], ["O", 0.1501, 0.794, 0.8262], ["O", 0.9807, 0.7754, 0.6893], ["Be", 0.1647, 0.8049, 0.7906], ["O", 0.6276, 0.6175, 0.9138], ["O", 0.4141, 0.5675, 0.6863], ["O", 0.6321, 0.2222, 0.8651], ["O", 0.9752, 0.1983, 0.6783], ["O", 0.0443, 0.2156, 0.7321], ["O", 0.336, 0.618, 0.7963], ["O", 0.4844, 0.4636, 0.9637], ["O", 0.9018, 0.6373, 0.8791], ["O", 0.1168, 0.8993, 0.8894], ["O", 0.2509, 0.9846, 0.7942], ["O", 0.9887, 0.5774, 0.6505], ["Be", 0.0733, 0.0892, 0.8368], ["O", 0.2076, 0.3326, 0.6495], ["O", 0.2134, 0.8245, 0.6532], ["O", 0.1324, 0.6365, 0.6994], ["Si", 0.5203, 0.4854, 0.8925], ["O", 0.3896, 0.4915, 0.8797], ["O", 0.9922, 0.213, 0.919], ["O", 0.3337, 0.2479, 0.7822], ["Be", 0.2768, 0.7186, 0.7176], ["Be", 0.8942, 0.6405, 0.6668], ["Si", 0.4375, 0.5554, 0.805], ["Si", 0.2901, 0.0984, 0.7684], ["Si", 0.1484, 0.6618, 0.6646], ["O", 0.754, 0.0745, 0.787], ["O", 0.8568, 0.735, 0.6454], ["O", 0.1633, 0.8213, 0.9635], ["O", 0.0033, 0.0679, 0.8719], ["Be", 0.5312, 0.64, 0.6656], ["O", 0.0486, 0.5479, 0.8505], ["Be", 0.8445, 0.1682, 0.9315], ["O", 0.491, 0.3421, 0.6894], ["O", 0.6347, 0.9526, 0.695], ["Si", 0.638, 0.3778, 0.7893]]}, "definitions": "The barrier for holes is the channel's valence edge less the insulator's, and that for electrons is the insulator's conduction edge less the channel's. By our own rule, the glass's valence edge passes over one filled level for every 20 anions, which in oxides usually puts it 0.2 to 0.7 eV under the highest, and with nitrogen can put it further. Its conduction edge passes over up to as many empty levels that are spread over fewer than ten atoms.", "run_times": ["r²SCAN and HSE06 on the channel's crystal (4 atoms): 11 s on 16 vCPUs (Intel Xeon).", "melt, quench and vibrations of the glass with PET-MAD, 6 runs (132 atoms): 2,958 to 4,995 s each on 4 vCPUs (AMD EPYC).", "r²SCAN relaxation of the glass in the DFT code, 6 runs (132 atoms): 100 to 735 s each on 16 vCPUs (AMD EPYC, Intel Xeon).", "levels of the glass in the DFT code, once with HSE06 and twice with dielectric-dependent PBE0, 6 runs (132 atoms): 166 to 368 s each on 16 vCPUs (AMD EPYC, Intel Xeon).", "melt and quench of the insulator on the channel with PET-MAD, 10 runs (314 atoms): 649 to 1,782 s each on 16 vCPUs (AMD EPYC, Intel Xeon).", "r²SCAN relaxation of the stack in the DFT code, 10 runs (404 atoms): 347 to 1,100 s each on 16 vCPUs (AMD EPYC, Intel Xeon)."]}